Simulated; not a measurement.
{"material": "A free film of polar orthorhombic (Pca2₁) Hf0.5Zr0.5O2 with (011) faces, 8 layers of cations thick, at its crystal's own lattice, with 1 × (O replaced by N on the polarisation's positive face and O replaced by F on its negative one) in the cell", "series": ["A free film of polar orthorhombic (Pca2₁) Hf0.5Zr0.5O2 with (011) faces, 8 layers of cations thick, at its crystal's own lattice. What changes is what cancels the polarisation's bound charge.", "A free film of a compound in the phase polar orthorhombic (Pca2₁) with (011) faces, 8 layers of cations thick, at its crystal's own lattice, with 1 × (O replaced by N on the polarisation's positive face and O replaced by F on its negative one) in the cell. What changes is the compound."], "method": "Plane-wave PAW DFT in VASP 6.6.1, with static nuclei and a 600 eV cutoff, on a neutral periodic film of Hf8Zr8O30FN with 14 Å of vacuum and a dipole correction. It was cut from the crystal's r²SCAN+rVV10 structure (indexed on a cell of 5.248, 5.039 and 5.061 Å at 90.0°, 90.2° and 90.0°), with a face of 5.248 × 7.142 Å at 89.9°. Hf and Zr fill alternate planes, which cross the film. Energies are on a 2×1 k-mesh that is shifted off Γ. Levels are on a 2×2 one with Γ, which can miss a band's edge, and so are HSE06's energies, as differences from r²SCAN+rVV10's. One-shot HSE06 is HSE06's energy and levels on r²SCAN+rVV10's orbitals, without self-consistency. There is no vibrational energy, substrate or electrode. The learned potential PET-MAD, with an electrostatic term of ours, relaxed 1161 arrangements of a face on 2 cuts of the crystal, with the inside held, and then 57 whole films. It also relaxed 1 start made from the forms that like films take at another thickness or strain, in a smaller cell or in a like compound, or from its own with Hf and Zr exchanged. With steps from PET-MAD, r²SCAN+rVV10 relaxed 4 structures, and this is the lowest that keeps the phase. The others ended +0.04, +0.11 and +0.12 eV from it. No larger cell was searched, and no other phase unless this film or a like one fell into it. Every atom was free, with no symmetry. The other functionals' values are single points on that structure and on its crystal's. By our own marks, a film keeps its phase if at most a twentieth of its middle layers' bonds break, as few are new, and as vectors they lie within 0.35 Å of the crystal's on average. A bond that moves by over 1.2 Å counts as broken.", "known_errors": ["We have no measured energy for this sort of ending.", "The crystals' ionisation energies in HSE06, one-shot or self-consistent, against 9 from photoemission on oxides and GaN: 7% off on average (our mark is 10%), and 3 are too large in size; the changes between them are 71% off (mark 50%), and 24 of 27 go the right way. This missed our marks.", "A search with twice the effort, from another seed, found a lower form, by over 0.02 J/m², in 3 of 34 films with an ending or moved ions that keep their phase. The largest gain was 0.09 J/m², or 8% of their mean surface energy.", "The records give the forms so found, but a film with no such start may have missed as much.", "In PBEsol, Quantum ESPRESSO's energies for each area differ from VASP's by 1.1% on average, in 82 of our bare films.", "On average over the 306 of our bare Hf0.5Zr0.5O2 films that had both, one-shot HSE06 differs from self-consistent HSE06 by 0.2% in the energy for each area, +0.05 eV (+0.6%) in the ionisation energy and +0.13 eV (+2.4%) in the gap."], "doubts": ["Some of these results are doubtful; see the notes after them."], "thickness_at_the_crystal's_density_nm": 1.43, "r²SCAN+rVV10_phase": "Of the 81 bonds that its middle has as cut, it has broken 0, and it has made 1 new. As vectors they lie 0.12 Å from the crystal's. The coordination there is 6.7. So it keeps its phase.", "energies": {"about": "The film's energy over that of its crystal and the gases, for the area of its two faces, so it's their mean. The cell takes up 1 HF and 1 NH3 and gives off 2 H2O, as free molecules at 0 K.", "surface_energy_J_per_m2": {"r²SCAN+rVV10": 2.029, "r²SCAN": 1.781, "PBEsol": 1.651, "LDA": 1.891, "one-shot HSE06": 1.636, "HSE06": 1.632, "spread_as_percent_of_the_main_value": 20}, "the_compound's_usual_phase": "monoclinic (P2₁/c)", "the_film's_energy_over_that_phase's_crystal_and_the_gases_meV_per_cation": {"r²SCAN+rVV10": 632.0, "r²SCAN": 575.4, "PBEsol": 538.1, "LDA": 596.3, "one-shot HSE06": 544.5, "HSE06": 543.9}, "its_own_crystal's_part_of_that_meV_per_cation": {"r²SCAN+rVV10": 38.7, "r²SCAN": 54.6, "PBEsol": 55.2, "LDA": 43.3, "one-shot HSE06": 66.1, "HSE06": 66.5}, "energy_of_the_change_from_the_bare_film_eV": {"for": "each pair of charges", "r²SCAN+rVV10": -0.028, "r²SCAN": 0.016, "PBEsol": -0.004, "LDA": 0.061, "one-shot HSE06": 0.002, "HSE06": 0.007, "methods_agree_on_the_sign": "too close to tell"}}, "r²SCAN+rVV10_stress": {"about": "The film's stress beyond its crystal's, as the mean of its two faces. It's positive where a face would shrink, and x is along the cell's first axis.", "surface_stress_N_per_m": {"xx": -0.48, "yy": 4.4, "xy": 0.06}}, "r²SCAN+rVV10_polarisation": {"the_crystal's_bound_charge_by_formal_charges": "0.91 e on each face of the cell (39 μC/cm²), positive on the bottom", "opposite_charge_of_the_moved_ions_e": 1, "cations'_mean_shift_against_the_anions_along_x_y_and_the_normal_A": {"in_the_crystal": [0.016, 0.204, -0.203], "in_the_film's_middle": [0.01, 0.215, -0.208]}, "about_that_shift": "The film's is the crystal's, plus the mean change in each middle cation's offset from the centre of the 8 anions that are its nearest in the unstrained crystal.", "that_shift_in_the_middle_along_the_crystal's_as_percent_of_it": 104}, "levels_eV": {"the_top's_vacuum_over_the_bottom's": {"r²SCAN+rVV10": 0.19, "r²SCAN": 0.19, "PBEsol": 0.19, "LDA": 0.2, "HSE06": 0.16}, "about_the_edges": "Against the vacuum beside each face. The film's own edges are its last filled and first empty levels, wherever in the film they lie. The crystal's edges are those of the bulk, placed by the mean potential at the middle layers' cations, so they leave out surface states and confinement.", "the_film's_own_edges": {"r²SCAN+rVV10": {"top": {"ionisation_energy": 6.01, "electron_affinity": 2.23}, "bottom": {"ionisation_energy": 5.82, "electron_affinity": 2.04}, "gap": 3.78}, "one-shot HSE06": {"top": {"ionisation_energy": 6.72, "electron_affinity": 1.8}, "bottom": {"ionisation_energy": 6.53, "electron_affinity": 1.61}, "gap": 4.92}, "HSE06": {"top": {"ionisation_energy": 6.61, "electron_affinity": 1.81}, "bottom": {"ionisation_energy": 6.45, "electron_affinity": 1.65}, "gap": 4.8}}, "the_crystal's_edges": {"r²SCAN+rVV10": {"top": {"ionisation_energy": 6.55, "electron_affinity": 1.97}, "bottom": {"ionisation_energy": 6.36, "electron_affinity": 1.78}, "gap": 4.58}, "one-shot HSE06": {"top": {"ionisation_energy": 7.3, "electron_affinity": 1.5}, "bottom": {"ionisation_energy": 7.11, "electron_affinity": 1.32}, "gap": 5.79}, "HSE06": {"top": {"ionisation_energy": 7.22, "electron_affinity": 1.51}, "bottom": {"ionisation_energy": 7.06, "electron_affinity": 1.35}, "gap": 5.71}}, "change_in_the_crystal's_ionisation_energy_from_the_bare_film_as_the_faces'_mean": {"r²SCAN+rVV10": 0.2, "one-shot HSE06": 0.2, "HSE06": 0.2, "methods_agree_on_the_sign": "yes"}}, "r²SCAN+rVV10_structure": {"about": "Coordinations are Hoppe's effective ones, with their weighted bond lengths. An anion's charge is Bader's, with its hydrogens'. A face's anions are those down to 1.2 Å under its outer layer of cations.", "space_group_within_0.05_A": "P1", "its_cut_leaves_two_like_faces": false, "the_crystal": {"coordination": 6.8, "bond_A": 2.139, "bader_charge_e": 2.67, "anions": ["4 O on 3 cations at 2.11 Å, -1.33 e", "4 O on 4 cations at 2.18 Å, -1.34 e"]}, "layers_of_cations_from_the_top": {"coordination": [5.2, 6.8, 6.7, 6.7, 6.7, 6.7, 6.5, 5.2], "bond_A": [2.081, 2.141, 2.137, 2.139, 2.138, 2.145, 2.152, 2.083], "bader_charge_e": [2.62, 2.69, 2.67, 2.67, 2.66, 2.65, 2.61, 2.53]}, "spacings_between_them_A": [1.616, 1.865, 1.753, 1.826, 1.727, 2.019, 1.271], "their_changes_from_the_crystal's_percent": [-10.0, 4.9, -2.3, 2.8, -3.7, 13.6, -29.1], "each_face's_anions_and_any_foreign_ones_inside": {"top": ["1 F on 2 cations at 2.20 Å, -0.79 e", "1 O on 2 cations at 2.02 Å, -1.27 e", "3 O on 3 cations at 2.12 Å, -1.31 e"], "bottom": ["1 O on 2 cations at 2.00 Å, -1.28 e", "3 O on 3 cations at 2.13 Å, -1.32 e"], "inside": ["1 N on 4 cations at 2.14 Å, -1.63 e"]}, "cell_A": [[5.248, 0.0, 0.0], [0.018, 7.142, 0.0], [0.0, 0.0, 27.3]], "fractional_positions": {"O": "0.0546 0.7291 0.7440; 0.2161 0.2492 0.7265; 0.7488 0.2079 0.7170; 0.3519 0.9582 0.6769; 0.2600 0.5037 0.6602; 0.8440 0.8953 0.6581; 0.7618 0.4699 0.6493; 0.1211 0.2164 0.6141; 0.6193 0.1483 0.5954; 0.2235 0.7534 0.5947; 0.7244 0.7136 0.5829; 0.3558 0.4652 0.5476; 0.8555 0.3943 0.5292; 0.2567 0.0077 0.5286; 0.7540 0.9694 0.5181; 0.1129 0.7175 0.4837; 0.2212 0.2595 0.4635; 0.6101 0.6401 0.4621; 0.7271 0.2207 0.4538; 0.3550 0.9694 0.4182; 0.8598 0.8885 0.3996; 0.2495 0.5070 0.3958; 0.7553 0.4695 0.3848; 0.6417 0.1334 0.3407; 0.1829 0.2302 0.3351; 0.7342 0.7258 0.3194; 0.7891 0.3868 0.2745; 0.2982 0.4875 0.2650; 0.2274 0.0020 0.2564; 0.7081 0.9895 0.2560", "F": "0.6010 0.6287 0.7214", "Hf": "0.0282 0.9874 0.7161; 0.5207 0.7222 0.6489; 0.0252 0.4894 0.5900; 0.5230 0.2283 0.5226; 0.0202 0.9935 0.4596; 0.5245 0.7369 0.3882; 0.0199 0.5034 0.3240; 0.4819 0.2231 0.2770", "Zr": "0.9760 0.4730 0.7145; 0.4741 0.2402 0.6633; 0.9593 0.9830 0.5856; 0.4585 0.7452 0.5246; 0.9568 0.4843 0.4538; 0.4601 0.2531 0.3987; 0.9644 0.9831 0.3150; 0.4471 0.7615 0.2688", "N": "0.2367 0.7660 0.3295"}}, "notes_on_the_results": {"doubts": ["The bare film that its change counts from lies on another cut of the crystal, so that change includes rearranging the film from one cut to the other.", "The bare film that its change counts from is only metastable, 0.35 J/m² over one that has left the phase, in r²SCAN+rVV10."]}, "run_times": ["a crystal's r²SCAN+rVV10 relaxation in VASP, with steps from PET-MAD, 2 runs (12 atoms): 255 to 281 s each on 16 vCPUs (AMD EPYC, Intel Xeon).", "a search of the faces with the learned potential PET-MAD, 6 runs (48 atoms): 278 to 866 s each on 16 vCPUs (AMD EPYC, Intel Xeon).", "a film's r²SCAN+rVV10 relaxation in VASP, with steps from PET-MAD, 10 runs (48 atoms): 423 to 2,193 s each on 16 vCPUs (AMD EPYC, Intel Xeon).", "relaxations with the learned potential PET-MAD, 3 runs (48 atoms): 27 to 83 s each on 8 vCPUs (AMD EPYC, Intel Xeon).", "a film's single points in VASP, in r²SCAN+rVV10, r²SCAN, PBEsol and the LDA, with Bader's charges by critic2, 2 runs (48 atoms): 595 to 862 s each on 16 vCPUs (AMD EPYC, Intel Xeon).", "a film's one-shot HSE06 single point in VASP, after one in r²SCAN+rVV10, 2 runs (48 atoms): 780 to 835 s each on 16 vCPUs (AMD EPYC).", "a film's HSE06 single point in VASP, after one in r²SCAN+rVV10, 2 runs (48 atoms): 4,811 to 6,010 s each on 32 vCPUs (AMD EPYC).", "a crystal's single points in VASP, in r²SCAN+rVV10, r²SCAN, PBEsol and the LDA, with Bader's charges by critic2 (12 atoms): 135 s on 8 vCPUs (AMD EPYC).", "a crystal's one-shot HSE06 single point in VASP, after one in r²SCAN+rVV10, 3 runs (12 atoms): 174 to 210 s each on 8 vCPUs (AMD EPYC).", "a crystal's HSE06 single point in VASP, after one in r²SCAN+rVV10, 3 runs (12 atoms): 929 to 1,441 s each on 32 vCPUs (AMD EPYC).", "a crystal's single points in VASP, in r²SCAN+rVV10, r²SCAN, PBEsol and the LDA, with Bader's charges by critic2, 2 runs (12 atoms): 169 to 322 s each on 16 vCPUs (AMD EPYC).", "a molecule's r²SCAN+rVV10 relaxation in VASP, and its single points in the other functionals, 3 runs (2 to 4 atoms): 344 to 496 s each on 16 vCPUs (AMD EPYC, Intel Xeon)."]}